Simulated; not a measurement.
{"formula": "Ba4ZrN4", "space_group": "P-1", "property": "infrared spectrum", "method": {"name": "r²SCAN, from the harmonic vibrations at Γ and the Born charges", "program": "dft", "known_error": "In our tests of r²SCAN on 200 measured infrared and Raman lines of 41 crystals, half of the frequencies were within 1.6% and nine in ten within 7%, soft ones worst, but no intensity was compared with a measurement."}, "notes": ["By symmetry, the optical modes are 27Ag, seen in Raman spectra alone; and 24Au, seen in infrared spectra alone.", "Only a few kinds of bond are examined in naming a mode's motion, so it may also stretch others.", "The lines are at their harmonic, transverse frequencies. Stability away from Γ wasn't calculated. Intensities are areas, averaged over directions and for a mole of the formula as it's written. A relative one has the largest as 100, and is null where symmetry forbids the line. Only the main shares of the kinetic energy are given.", "The remaining notes are on the crystal's structure and ground state.", "The gap in r²SCAN is typically 20 to 30% too narrow, by our tests."], "structure": {"cell": {"a": 6.857, "b": 6.87, "c": 9.99, "alpha": 71.71, "beta": 78.7, "gamma": 65.79}, "sites": [["Ba", "2i", 0.2152, 0.4766, 0.118], ["Ba", "2i", 0.2367, 0.9204, 0.3378], ["Ba", "2i", 0.2453, 0.2618, 0.5351], ["Ba", "2i", 0.2824, 0.008, 0.9368], ["Zr", "2i", 0.2801, 0.6578, 0.7419], ["N", "2i", 0.0366, 0.8265, 0.8725], ["N", "2i", 0.1114, 0.6786, 0.5785], ["N", "2i", 0.4486, 0.3462, 0.8746], ["N", "2i", 0.487, 0.832, 0.6858]], "relaxed_in": "r²SCAN", "starting_structure": "a calculated one from the Materials Project"}, "values": {"infrared_active_lines": 24, "strongest_line_cm-1": 466, "its_intensity_km_per_mol": 2416, "total_intensity_km_per_mol": 10672, "highest_polar_longitudinal_frequency_cm-1": 652, "lines": [{"frequency_cm-1": 44, "symmetry": "Ag", "relative_intensity": null, "raman_active": true, "kinetic_energy": "Ba 86%"}, {"frequency_cm-1": 49, "symmetry": "Ag", "relative_intensity": null, "raman_active": true, "kinetic_energy": "Ba 96%"}, {"frequency_cm-1": 52, "symmetry": "Au", "relative_intensity": 0, "raman_active": false, "kinetic_energy": "Ba 95%"}, {"frequency_cm-1": 56, "symmetry": "Ag", "relative_intensity": null, "raman_active": true, "kinetic_energy": "Ba 90%"}, {"frequency_cm-1": 58, "symmetry": "Au", "relative_intensity": 6, "raman_active": false, "kinetic_energy": "Ba 85%"}, {"frequency_cm-1": 61, "symmetry": "Au", "relative_intensity": 2, "raman_active": false, "kinetic_energy": "Ba 97%"}, {"frequency_cm-1": 69, "symmetry": "Ag", "relative_intensity": null, "raman_active": true, "kinetic_energy": "Ba 97%"}, {"frequency_cm-1": 69, "symmetry": "Au", "relative_intensity": 0, "raman_active": false, "kinetic_energy": "Ba 87%"}, {"frequency_cm-1": 76, "symmetry": "Ag", "relative_intensity": null, "raman_active": true, "kinetic_energy": "Ba 92%"}, {"frequency_cm-1": 78, "symmetry": "Ag", "relative_intensity": null, "raman_active": true, "kinetic_energy": "Ba 66%, Zr 20%"}, {"frequency_cm-1": 86, "symmetry": "Au", "relative_intensity": 0, "raman_active": false, "kinetic_energy": "Ba 94%"}, {"frequency_cm-1": 93, "symmetry": "Ag", "relative_intensity": null, "raman_active": true, "kinetic_energy": "Ba 72%, Zr 18%"}, {"frequency_cm-1": 94, "symmetry": "Au", "relative_intensity": 5, "raman_active": false, "kinetic_energy": "Ba 80%"}, {"frequency_cm-1": 97, "symmetry": "Ag", "relative_intensity": null, "raman_active": true, "kinetic_energy": "Ba 80%, N 17%"}, {"frequency_cm-1": 98, "symmetry": "Au", "relative_intensity": 4, "raman_active": false, "kinetic_energy": "Ba 83%"}, {"frequency_cm-1": 101, "symmetry": "Ag", "relative_intensity": null, "raman_active": true, "kinetic_energy": "Ba 84%"}, {"frequency_cm-1": 106, "symmetry": "Au", "relative_intensity": 0, "raman_active": false, "kinetic_energy": "Ba 89%"}, {"frequency_cm-1": 112, "symmetry": "Ag", "relative_intensity": null, "raman_active": true, "kinetic_energy": "Ba 94%"}, {"frequency_cm-1": 122, "symmetry": "Ag", "relative_intensity": null, "raman_active": true, "kinetic_energy": "Ba 74%"}, {"frequency_cm-1": 122, "symmetry": "Au", "relative_intensity": 2, "raman_active": false, "kinetic_energy": "Ba 88%"}, {"frequency_cm-1": 125, "symmetry": "Ag", "relative_intensity": null, "raman_active": true, "kinetic_energy": "Ba 58%, N 34%"}, {"frequency_cm-1": 130, "symmetry": "Au", "relative_intensity": 30, "raman_active": false, "kinetic_energy": "Ba 45%, N 31%, Zr 24%"}, {"frequency_cm-1": 139, "symmetry": "Ag", "relative_intensity": null, "raman_active": true, "kinetic_energy": "Ba 78%, N 17%"}, {"frequency_cm-1": 151, "symmetry": "Au", "relative_intensity": 15, "raman_active": false, "kinetic_energy": "Ba 43%, N 36%, Zr 21%"}, {"frequency_cm-1": 153, "symmetry": "Ag", "relative_intensity": null, "raman_active": true, "kinetic_energy": "Ba 60%, N 21%, Zr 19%"}, {"frequency_cm-1": 162, "symmetry": "Au", "relative_intensity": 38, "raman_active": false, "kinetic_energy": "Zr 38%, N 37%, Ba 25%", "motion": "shifts ZrN₄ groups"}, {"frequency_cm-1": 164, "symmetry": "Au", "relative_intensity": 17, "raman_active": false, "kinetic_energy": "N 55%, Ba 24%, Zr 21%"}, {"frequency_cm-1": 166, "symmetry": "Ag", "relative_intensity": null, "raman_active": true, "kinetic_energy": "N 43%, Ba 38%, Zr 18%"}, {"frequency_cm-1": 181, "symmetry": "Ag", "relative_intensity": null, "raman_active": true, "kinetic_energy": "Zr 65%, N 26%", "motion": "shifts ZrN₄ groups"}, {"frequency_cm-1": 191, "symmetry": "Au", "relative_intensity": 1, "raman_active": false, "kinetic_energy": "N 77%, Ba 18%", "motion": "turns ZrN₄ groups"}, {"frequency_cm-1": 225, "symmetry": "Ag", "relative_intensity": null, "raman_active": true, "kinetic_energy": "N 89%", "motion": "turns ZrN₄ groups"}, {"frequency_cm-1": 236, "symmetry": "Au", "relative_intensity": 2, "raman_active": false, "kinetic_energy": "N 91%", "motion": "turns ZrN₄ groups"}, {"frequency_cm-1": 246, "symmetry": "Ag", "relative_intensity": null, "raman_active": true, "kinetic_energy": "N 81%"}, {"frequency_cm-1": 260, "symmetry": "Ag", "relative_intensity": null, "raman_active": true, "kinetic_energy": "N 95%", "motion": "bends ZrN₄ groups"}, {"frequency_cm-1": 267, "symmetry": "Au", "relative_intensity": 14, "raman_active": false, "kinetic_energy": "N 72%, Zr 25%", "motion": "bends ZrN₄ groups"}, {"frequency_cm-1": 280, "symmetry": "Au", "relative_intensity": 12, "raman_active": false, "kinetic_energy": "N 82%, Zr 16%", "motion": "bends ZrN₄ groups"}, {"frequency_cm-1": 284, "symmetry": "Ag", "relative_intensity": null, "raman_active": true, "kinetic_energy": "N 78%, Zr 19%", "motion": "bends ZrN₄ groups"}, {"frequency_cm-1": 298, "symmetry": "Au", "relative_intensity": 11, "raman_active": false, "kinetic_energy": "N 83%, Zr 15%", "motion": "bends ZrN₄ groups"}, {"frequency_cm-1": 309, "symmetry": "Ag", "relative_intensity": null, "raman_active": true, "kinetic_energy": "N 90%", "motion": "bends ZrN₄ groups"}, {"frequency_cm-1": 330, "symmetry": "Ag", "relative_intensity": null, "raman_active": true, "kinetic_energy": "N 98%", "motion": "bends ZrN₄ groups"}, {"frequency_cm-1": 347, "symmetry": "Au", "relative_intensity": 14, "raman_active": false, "kinetic_energy": "N 93%", "motion": "bends ZrN₄ groups"}, {"frequency_cm-1": 349, "symmetry": "Ag", "relative_intensity": null, "raman_active": true, "kinetic_energy": "N 94%", "motion": "bends ZrN₄ groups"}, {"frequency_cm-1": 384, "symmetry": "Au", "relative_intensity": 12, "raman_active": false, "kinetic_energy": "N 96%", "motion": "bends ZrN₄ groups"}, {"frequency_cm-1": 457, "symmetry": "Ag", "relative_intensity": null, "raman_active": true, "kinetic_energy": "N 79%, Zr 21%", "motion": "stretches Zr–N antisymmetrically"}, {"frequency_cm-1": 466, "symmetry": "Au", "relative_intensity": 100, "raman_active": false, "kinetic_energy": "N 81%, Zr 19%", "motion": "stretches Zr–N antisymmetrically"}, {"frequency_cm-1": 472, "symmetry": "Ag", "relative_intensity": null, "raman_active": true, "kinetic_energy": "N 82%, Zr 18%", "motion": "stretches Zr–N antisymmetrically"}, {"frequency_cm-1": 480, "symmetry": "Au", "relative_intensity": 80, "raman_active": false, "kinetic_energy": "N 84%, Zr 16%", "motion": "stretches Zr–N antisymmetrically"}, {"frequency_cm-1": 487, "symmetry": "Au", "relative_intensity": 73, "raman_active": false, "kinetic_energy": "N 83%, Zr 17%", "motion": "stretches Zr–N antisymmetrically"}, {"frequency_cm-1": 554, "symmetry": "Ag", "relative_intensity": null, "raman_active": true, "kinetic_energy": "N 87%", "motion": "stretches Zr–N antisymmetrically"}, {"frequency_cm-1": 649, "symmetry": "Ag", "relative_intensity": null, "raman_active": true, "kinetic_energy": "N 99%", "motion": "stretches Zr–N symmetrically"}, {"frequency_cm-1": 650, "symmetry": "Au", "relative_intensity": 2, "raman_active": false, "kinetic_energy": "N 99%", "motion": "stretches Zr–N symmetrically"}]}, "ground_state": {"method": "r²SCAN", "program": "dft", "energy_above_hull_meV_per_atom": 20, "magnetic_order": "none"}, "notes_on_the_results": {"notes": ["The Born charges, as means over directions and each element's atoms, are 2.63 for Ba, 2.73 for Zr and −3.31 for N. A line's dipole needn't follow from the mean Born charges, since their principal values run from 2.14 to 3.24 for Ba and from −4.66 to −2.33 for N."]}, "run_times": {"this_property": ["r²SCAN DFPT Γ-point phonons, permittivity and Born charges with their ground state (18 atoms, 60 k-points, further k-points of its own for the field's response): 1.9 min on 16 vCPUs (AMD EPYC)."]}}